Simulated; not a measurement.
{"formula": "NH4MnF3", "space_group": "Pnma", "property": "refractive index and optical absorption", "method": {"name": "r²SCAN+U by independent particles, moved to HSE06's gap, without excitons, local fields, phonons or spin–orbit coupling", "program": "dft", "known_error": "We have no test on magnets, and in our tests on 54 other crystals with direct gaps over 1.2 eV, it missed the refractive index measured below the gap by 3% on average."}, "notes": ["In a magnet one shift for all transitions is crude, and those within an ion's own shell, which colour many such crystals, are missing.", "The onsets share the error of HSE06's gap. We have no test on such salts of divalent manganese, and in our tests on ten ionic halides without moments, to which it gave 4 to 6 eV, HSE06 was 1.1 to 2.6 eV narrower than the measured band gap.", "The remaining notes are on the crystal's structure and ground state.", "In our tests on five chlorides and bromides, the gap in r²SCAN with a U was up to 1.5 eV too narrow. We have tested no fluoride, whose gap may be several eV too narrow.", "r²SCAN+U can choose the wrong magnetic order, or give one to a crystal that really has none."], "structure": {"cell": {"a": 5.931, "b": 8.588, "c": 5.941}, "sites": [["N", "4c", 0.0009, 0.25, 0.502], ["H", "4c", 0.0306, 0.25, 0.6724], ["H", "4c", 0.3296, 0.25, 0.0211], ["H", "8d", 0.0709, 0.1526, 0.429], ["Mn", "4a", 0, 0, 0], ["F", "4c", 0.0192, 0.25, 0.9771], ["F", "8d", 0.2237, 0.0117, 0.2763]], "relaxed_in": "r²SCAN+U (U = 1.7 eV on Mn)", "starting_structure": "a calculated one from the Materials Project"}, "values": {"refractive_index_at_long_wavelengths": 1.5, "electronic_permittivity": 2.24, "refractive_index_at_589_nm": 1.51, "refractive_index_at_589_nm_by_polarisation": {"along a": 1.51, "along b": 1.5, "along c": 1.51}, "birefringence_at_long_wavelengths": 0.008, "birefringence_at_589_nm": 0.008, "abbe_number": 78, "onset_of_direct_absorption_at_1_per_μm_eV": 6.73, "onset_above_band_gap_eV": 1.36, "onset_of_direct_absorption_at_10_per_μm_eV": 7.91, "direct_absorption_at_589_nm_per_μm": 0, "efficiency_of_an_ideal_solar_cell_0.5_μm_thick_by_direct_absorption_percent": 0.0}, "measured": ["Measured on NH4MnF3 (cubic perovskite, Pm-3m): refractive index 1.493 (visible range).", "Measured on NH4MnF3 (Pm-3m): refractive index 1.493.", "Measured on NH4MnF3 (cubic perovskite, Pm-3m): refractive index 1.49 (visible range).", "Measured on NH4MnF3 (Pm-3m): refractive index 1.49 (powder, at 589 nm, grain immersion)."], "ground_state": {"method": "r²SCAN+U", "program": "dft", "energy_above_hull_meV_per_atom": 0, "magnetic_order": "antiferromagnetic"}, "notes_on_the_results": {"notes": ["Every transition is moved up by 1.15 eV, which makes the least direct gap 5.46 eV, as in HSE06. The band gap in HSE06 is 5.37 eV, and without phonons nothing is absorbed between the two.", "The transition across r²SCAN+U's least direct gap, at Γ, is forbidden or nearly so: its Kane energy 2|p|²/m is under 0.01 eV. The first transition at that point whose mean Kane energy is 1 eV or more lies 2.99 eV higher.", "Direct absorption that is under 1 per μm, but can still matter in a thick piece, begins at the least direct gap of 5.46 eV.", "Some polarisation reaches 1 per μm at 6.57 eV, and at 6.89 eV all of them do, a spread of 0.32 eV. By axis, it is first reached at 6.89 eV along a, 6.57 eV along b and 6.78 eV along c.", "Up to 12 eV, the mean ε₂, smoothed by 0.1 eV, has peaks of 0.22 at 7.1 eV, 1.8 at 8.1 eV, 2.1 at 10.3 eV and 1.5 at 11.8 eV."]}, "run_times": {"this_property": ["HSE06 single point with band energies (36 atoms, 24 k-points, bands at 5 k-points, spin-polarised): 50 s on 16 vCPUs (AMD EPYC).", "r²SCAN+U single point with independent-particle optics (36 atoms, 150 k-points, 75-point k-mesh for the optics, 190 bands, k·p interpolation between the k-points, spin-polarised): 9.1 min on 4 vCPUs (Intel Xeon Platinum 8124M).", "r²SCAN+U single point with independent-particle optics (36 atoms, 150 k-points, 1 k-point for the optics, 72 empty bands, spin-polarised): 5.7 min on 4 vCPUs (AMD EPYC 7R43).", "Together these used 72 vCPU-minutes."]}}